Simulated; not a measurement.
{"formula": "C22H24N2O6S", "space_group": "P1", "property": "effective masses", "method": {"name": "r²SCAN+rVV10 without spin–orbit coupling or phonons, as the bare bands' conductivity masses, averaged over each edge's carriers at 300 K", "program": "The DFT code and BoltzTraP2 26.3.1"}, "notes": ["A carrier's mass is the harmonic mean over directions.", "The distance to the next band is the least at one k-point, among the states within 0.1 eV of the edge.", "A density-of-states mass gives the effective density of states at 300 K, and can lie under the conductivity mass where a band isn't parabolic.", "Values are capped at 50 mₑ. A heavier mass is only rough, and the interpolation's noise can make it far too light.", "Coordinates of k are in the reciprocal axes of the conventional cell.", "The remaining notes are on the crystal's structure and ground state.", "In a crystal of molecules, the gap in r²SCAN+rVV10 was typically 35 to 45% narrower than by G₀W₀ in our tests."], "caution": "Some of these results are doubtful; see the notes after them.", "structure": {"cell": {"a": 7.707, "b": 7.958, "c": 8.722, "alpha": 103.64, "beta": 93.78, "gamma": 91.35}, "sites": [["C", "1a", 0, 0, 0], ["C", "1a", 0.0033, 0.1951, 0.0122], ["C", "1a", 0.0655, 0.8718, 0.2116], ["C", "1a", 0.1354, 0.9489, 0.1089], ["C", "1a", 0.1529, 0.8125, 0.3419], ["C", "1a", 0.157, 0.4648, 0.9892], ["C", "1a", 0.1725, 0.27, 0.9679], ["C", "1a", 0.2188, 0.1838, 0.8008], ["C", "1a", 0.3625, 0.4599, 0.4799], ["C", "1a", 0.3906, 0.2846, 0.4241], ["C", "1a", 0.4191, 0.7723, 0.4758], ["C", "1a", 0.4424, 0.5822, 0.414], ["C", "1a", 0.4991, 0.2305, 0.3022], ["C", "1a", 0.548, 0.5265, 0.2891], ["C", "1a", 0.5769, 0.3519, 0.2336], ["C", "1a", 0.6563, 0.5261, 0.8439], ["C", "1a", 0.697, 0.3696, 0.7474], ["C", "1a", 0.7115, 0.6802, 0.8089], ["C", "1a", 0.7959, 0.3728, 0.6207], ["C", "1a", 0.8081, 0.6809, 0.6792], ["C", "1a", 0.8524, 0.5246, 0.5843], ["C", "1a", 0.8728, 0.8453, 0.1816], ["H", "1a", 0.0142, 0.9309, 0.8769], ["H", "1a", 0.0546, 0.4934, 0.9069], ["H", "1a", 0.1117, 0.1894, 0.7135], ["H", "1a", 0.1243, 0.5243, 0.1094], ["H", "1a", 0.2498, 0.0482, 0.7882], ["H", "1a", 0.2727, 0.9754, 0.1039], ["H", "1a", 0.2785, 0.2503, 0.0511], ["H", "1a", 0.2783, 0.5275, 0.9693], ["H", "1a", 0.2779, 0.5023, 0.5752], ["H", "1a", 0.333, 0.2494, 0.7701], ["H", "1a", 0.3279, 0.1897, 0.4754], ["H", "1a", 0.3495, 0.7977, 0.5832], ["H", "1a", 0.5431, 0.8457, 0.4985], ["H", "1a", 0.5219, 0.0939, 0.26], ["H", "1a", 0.5789, 0.5297, 0.9437], ["H", "1a", 0.6075, 0.6225, 0.2369], ["H", "1a", 0.6605, 0.3091, 0.1377], ["H", "1a", 0.6544, 0.2472, 0.7687], ["H", "1a", 0.8029, 0.8979, 0.286], ["H", "1a", 0.8372, 0.7066, 0.14], ["H", "1a", 0.8451, 0.8008, 0.6492], ["H", "1a", 0.8945, 0.2215, 0.9354], ["H", "1a", 0.9274, 0.5215, 0.4835], ["H", "1a", 0.9798, 0.2593, 0.1342], ["O", "1a", 0.0748, 0.7413, 0.4273], ["O", "1a", 0.3254, 0.8448, 0.3576], ["O", "1a", 0.5287, 0.8414, 0.0317], ["O", "1a", 0.6408, 0.0034, 0.843], ["O", "1a", 0.7813, 0.0747, 0.5463], ["O", "1a", 0.9428, 0.2117, 0.4176], ["N", "1a", 0.8361, 0.9396, 0.0568], ["N", "1a", 0.8429, 0.2081, 0.5204], ["S", "1a", 0.6639, 0.8786, 0.937]], "relaxed_in": "r²SCAN+rVV10", "starting_structure": "a measured one from the Crystallography Open Database"}, "values": {"electron_mass_mₑ": 32, "electron_masses_by_direction_mₑ": {"at 3° from [011]": 15, "at 24° from [110]": "over 50", "along [1−11]": "over 50"}, "electron_density_of_states_mass_mₑ": 14, "effective_density_of_conduction_states_at_300_K_per_cm3": 1.4e+21, "conduction_bottom_at": "Γ", "distance_to_the_next_conduction_band_eV": 1.41, "hole_mass_mₑ": 25, "hole_masses_by_direction_mₑ": {"at 4° from [111]": 9.7, "at 6° from [01−1]": "over 50", "at 14° from [1−1−1]": "over 50"}, "hole_density_of_states_mass_mₑ": 16, "effective_density_of_valence_states_at_300_K_per_cm3": 1.6e+21, "valence_top_at": "near k = (0.27, −0.28, 0.53)", "distance_to_the_next_valence_band_eV": 0.11}, "ground_state": {"method": "r²SCAN+rVV10", "program": "dft", "energy_above_hull_meV_per_atom": 270, "magnetic_order": "none"}, "notes_on_the_results": {"notes": ["Electrons, whose edge lies at Γ: 14.8 mₑ at 3° from [011], 60 at 24° from [110] and 120 along [1−11], with a harmonic mean of 32.5. Their density-of-states mass, with all bands and valleys, is 14.3 mₑ. At the edge's own wavevector, the next band lies 1.45 eV higher. Among the states within 0.1 eV of the edge, that vertical distance falls to about 1.41 eV.", "Holes, whose edge lies at a point near k = (0.27, −0.28, 0.53): 9.67 mₑ at 4° from [111], 76 at 6° from [01−1] and 270 at 14° from [1−1−1], with a harmonic mean of 24.9. Their density-of-states mass, with all bands and valleys, is 15.9 mₑ. At the edge's own wavevector, the next band lies 0.22 eV lower. Among the states within 0.1 eV of the edge, that vertical distance falls to about 0.11 eV.", "HSE06 puts the valence top at zone-boundary point k = (0.5, 0.5, −0.5), so the holes' masses may differ from these."], "on_the_method": {"known_error": "We have no test on crystals of molecules or on bands as narrow as its electrons' and holes', whose masses depend strongly on the functional, and whose real carriers often hop as small polarons."}}, "run_times": {"this_property": ["r²SCAN+rVV10 single point with band energies, 5 runs (55 atoms, 3×3×3 k-mesh): from 14 s (bands at 1 k-point) to 2.5 min (bands at 320 k-points) on 16 vCPUs, summing to 5.7 min.", "BoltzTraP2, band interpolation and Boltzmann transport (55 atoms, 4 bands, 251 irreducible k-points): 3 s on 4 vCPUs (AMD EPYC).", "Together these used 92 vCPU-minutes."]}}